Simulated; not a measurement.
{"formula": "CaCu4Al8", "space_group": "I4/mmm", "property": "surface energy and work function", "of": {"face": "(1 1 0)", "terminations": ["2 Al, with 2 Al at 0.79 Å and 2 Cu at 1.73 Å beneath it as cut", "CaCu2, with 2 Al at 1.37 Å beneath it as cut"]}, "method": {"name": "r²SCAN on a slab", "program": "dft", "known_error": "In our r²SCAN tests, work functions were 0.2 eV too low on average and up to 0.7 (37 faces of 16 crystals), and five elements' mean surface energies within 21% of measurement; compounds' are untested."}, "notes": ["The surface stress is rough: in our test on one face of a metal, it went from 0.8 to 1.9 N/m with the mesh and the thickness.", "The cut breaks 25.3 Cu–Al (2.55 to 2.68 Å), 19.0 Ca–Al (3.06 to 3.20 Å), 6.3 Al–Al (2.74 Å) and 6.3 Ca–Cu (3.35 Å) bonds per nm², for the two new faces together.", "The slab's two sides differ, so its energy and stress are their means, and any pair of numbers is in the order of the terminations.", "The slab is bare and stoichiometric. A learned potential (PET-OMat) chose its cut and starting positions, from which r²SCAN relaxed it, with its middle held. A reconstruction may have been missed, and no other thickness was tried."], "values": {"mean_surface_energy_J_per_m2": 1.29, "work_function_eV": [4.37, 2.96], "mean_tensile_surface_stress_averaged_over_directions_N_per_m": 1.3, "outer_atoms_move_out_from_slab_middle_A": [{"Al": 0.0}, {"Ca": 0.11, "Cu": -0.25}]}, "structure": {"cell": {"a": 8.775, "c": 5.097}, "sites": [["Ca", "2a", 0, 0, 0], ["Cu", "8f", 0.25, 0.25, 0.25], ["Al", "8i", 0.3482, 0, 0], ["Al", "8j", 0.2794, 0.5, 0]], "relaxed_in": "r²SCAN", "starting_structure": "a calculated one from the Materials Project", "slab": {"atoms": 26, "thickness_A": 12.4, "surface_cell": {"a": 5.1, "b": 6.71, "gamma": 67.7}}}, "ground_state": {"method": "r²SCAN", "program": "dft", "energy_above_hull_meV_per_atom": 0, "magnetic_order": "none"}, "notes_on_the_results": {"notes": ["Another cut of this face gives 1.34 J/m²."]}, "run_times": {"this_property": ["The learned potential PET-OMat, first guess at the structure, which DFT may not use (13 atoms): 8 s on 4 vCPUs (AMD EPYC).", "The learned potential PET-OMat, screening and relaxations of candidate slabs, 3 runs (at most 112 atoms): from 50 s (1 face) to 3.4 min (12 faces) on 16 vCPUs (AMD EPYC), summing to 5.4 min.", "r²SCAN relaxation in a fixed cell, 2 runs (cell with vacuum, 4 steps): 64 s (39 atoms, 40 k-points) and 3.4 min (26 atoms, 64 k-points) on 4 vCPUs.", "r²SCAN relaxation in a fixed cell (39 atoms, 36 k-points, cell with vacuum, 5 steps): 45 s on 16 vCPUs (AMD EPYC).", "r²SCAN single point, 6 runs: from 73 s (13 atoms, 11×11×11 k-mesh) to 4.4 min (39 atoms, 77 k-points, cell with vacuum) on 4 vCPUs (Intel Xeon), summing to 15 min.", "r²SCAN relaxation in a fixed cell, 2 runs (cell with vacuum): 70 s (52 atoms, 24 k-points, 4 steps) and 3.5 min (78 atoms, 18 k-points, 5 steps) on 16 vCPUs (Intel Xeon).", "r²SCAN single point, 4 runs: from 23 s (26 atoms, 605 k-points) to 2.4 min (78 atoms, 45 k-points, cell with vacuum) on 16 vCPUs, summing to 5.6 min.", "Together these used 5.7 vCPU-hours.", "These runs were for 5 cuts of its faces together."]}}